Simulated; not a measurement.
{"formula": "Dy2O3", "space_group": "Ia-3", "property": "point defect", "of": {"defect": "Sb on Dy's site", "site": ["Dy", "8a", 0, 0, 0]}, "method": {"name": "DD-RSH-CAM supercell at one k-point, with the atoms relaxed from where r²SCAN left them after a search in PBEsol, and corrected for its size, with r²SCAN's changes of energy in a larger supercell of 160 atoms", "program": "Our DFT code for the hybrid's energies, with VASP 6.6.1 for the search and the defect's orbitals, our DFT code for the band gap and the permittivities, and pydefect 0.10.1 for the correction", "known_error": "This sort of defect wasn't checked systematically, but donors' levels deeper than 0.1 eV were 0.4 eV from measured ones on average, and anion vacancies' 0.2 eV; those tests had no larger supercell and no relaxation in the hybrid. This method failed a later check on impurities of many sorts, though it would have passed without the cases in Ge. It missed 6 of 24 measured levels, and we allowed at most a fifth. With each missed one put at a band edge, it was off by 19% of the gap on average, and a guess of mid-gap by 28%. That leaves out 82 more, which it hadn't settled or hadn't been run for. Of the 17 in hosts other than Ge it missed 3, and was off by 14%, against that guess's 25%. Those checks against measurement, and any on this hybrid's levels in the notes, took its energies from VASP, and weren't repeated with our DFT code's, which are used here."}, "notes": ["Only the nearest neighbours are listed, so longer bonds may be left out. An element's sites are numbered in the order in which the structure lists them.", "In our tests on nine oxides of Zn, Cd or main-group metals, DD-RSH-CAM's gap was always wider than the measured one, by 0.7 eV on average. So this gap may be too wide, and levels may lie nearer one edge or both than is given.", "The remaining notes are on the crystal's structure and ground state.", "Dy is calculated as trivalent, with its 4f electrons held in the core, so their moment and levels are left out. Its PAW file is pslibrary's, regenerated with an added f projector that was set by agreement with VASP.", "The gap in r²SCAN is usually too narrow, but the 4f levels that are left out, above all Pr's and Tb's, can really lie inside a wide gap, and make the real one narrower still."], "caution": "The crystal's structure or ground state is in some doubt; see the notes after the results.", "structure": {"cell": {"a": 10.598}, "sites": [["Dy", "8a", 0, 0, 0], ["Dy", "24d", 0.2825, 0, 0.25], ["O", "48e", 0.0986, 0.141, 0.6295]], "relaxed_in": "r²SCAN", "starting_structure": "a calculated one from the Materials Project"}, "values": {"host_band_gap_eV": 6.89, "stable_charges": [2, 0, -2], "transition_levels": [{"charges": "+2/0", "above_valence_band_eV": 4.52, "below_conduction_band_eV": 2.37}, {"charges": "0/-2", "above_valence_band_eV": 5.78, "below_conduction_band_eV": 1.11}]}, "ground_state": {"method": "r²SCAN", "program": "our DFT code", "energy_above_hull_meV_per_atom": 0, "magnetic_order_without_4f_moments": "none"}, "notes_on_the_results": {"notes": ["Charges from +2 to −2 were calculated, in a supercell of 80 atoms whose images lie 10.6 Å apart. There, at one mean-value k-point, away from Γ, VASP relaxed 31 defect structures with PBEsol, and then, with r²SCAN, the best at each charge that the defect held. A relaxation stops, often at its first step in the second functional, once it is predicted to gain under 4 meV more in the first or 8 meV in the second, and that gain is counted. One that runs out of steps may have up to 50 meV left. The size correction (after Kumagai and Oba) uses a static permittivity of 12.8. Each of two sites of Dy had its own search through the charges. The numbers here are for the site Dy1, on which the defect costs least in r²SCAN, to within 0.05 eV, at a charge of 0.", "VASP then relaxed the perfect cell and five of the defect's structures in DD-RSH-CAM, on the same lattice. The perfect cell's atoms hardly moved. The valence-band top is the perfect cell's highest level, moved by r²SCAN's step from its k-point to the true top, and the gap of 6.9 eV is DD-RSH-CAM's by our DFT code. The 4f electrons of Dy are held in the core, so any band edge, level or trapping that they would bring is left out. DD-RSH-CAM's share of exact exchange falls from 100% at short range to 26% at long range, which is the inverse of the crystal's electronic permittivity, and is half way between at 0.4 Å. Our DFT code then relaxed each of VASP's DD-RSH-CAM supercells further, with its own PAW files, starting from VASP's spins, and sought no other spin. The hybrid's structures, energies and forces, the potentials for its size corrections and the perfect cell's moves, gain and levels are all our DFT code's. VASP's runs give only the shapes and heights of the defect's orbitals, which decide whether a state counts, and the atoms' shares of the spin.", "With r²SCAN, VASP also relaxed the states that are stable or nearly so in a larger supercell, of 160 atoms whose images lie 15.0 Å apart, and corrected them likewise. That changed their energies by −0.02 eV at +2, 0.00 eV at +1, 0.00 eV at 0, −0.03 eV at −1 and −0.09 eV at −2. DD-RSH-CAM wasn't run in that cell, and its energies at those charges are given the same changes.", "As the Fermi level rises through the gap, the defect's charge goes from +2 to 0, then −2. (+2/0) lies 4.52 eV above the valence-band top and 2.37 eV below the conduction-band bottom. It takes more than one electron at once (negative U), and there the charge +1 lies 0.65 eV higher. (0/−2) lies 5.78 eV above the valence-band top and 1.11 eV below the conduction-band bottom. It takes more than one electron at once (negative U), and there the charge −1 lies 0.34 eV higher.", "Counting from the valence-band top, the study from r²SCAN's energies, in HSE06's gap of 5.5 eV, has (+2/0) at 3.12 eV; (0/−2) at 4.54 eV. That puts (+2/0) 2.36 eV and (0/−2) 0.94 eV below HSE06's conduction-band bottom. That study's figures are by VASP.", "At a charge of +2, it has 6 O at 1.99 Å, where Dy had 6 O at 2.29 Å. At a charge of 0, it has 3 O at 2.07 Å, where Dy had 6 O at 2.29 Å (of which 3 O are now 2.52 to 2.55 Å away). At a charge of −2, it has 3 O at 2.22 Å, where Dy had 6 O at 2.29 Å (of which 3 O are now 3.09 Å away), and lies 0.8 Å off the site.", "The following capture's numbers are only for information, and aren't settled, since one of its two states isn't counted as stable. At a charge of −2 the defect can capture a hole from the valence-band top, which frees 5.44 eV. The atoms then move, and give 1.22 eV to phonons, so the emission peaks at 4.23 eV. Of that relaxation, 0.34 eV is the correction for the cell's size, mostly for the ions' polarisation beyond it. The motion and its forces are only those within the cell. By the forces that set off that motion, the phonons' mean energy is 45 meV, and so the Huang–Rhys factor is 27. That makes the band 0.55 eV wide at half its height in the cold, and 0.66 eV at 300 K. The two states' parabolas cross 3.7 eV up, which is the classical barrier to capture without light. Any error in DD-RSH-CAM's gap passes into these energies. This capture is at the level (−1/−2), 5.44 eV above the valence-band top and 1.45 eV below the conduction-band bottom. That isn't among the levels above, since the state at a charge of −1 misses being stable by 0.34 eV where it comes nearest. In that state, with one unpaired electron and 54% of the atoms' spin on one Sb, it has 3 O at 2.21 Å, where Dy had 6 O at 2.29 Å (of which 3 O are now 2.71 Å away), and lies 0.4 Å off the site.", "The levels on the other site are only for information, and are from r²SCAN's energies in the first supercell, counted from HSE06's valence-band top. On Dy2 it costs 0.21 eV more in mid-gap, and has (+2/0) at 3.08 eV.", "The functionals r²SCAN, HSE06 and DD-RSH-CAM agree that this defect can turn positive (a donor level) or negative (an acceptor level), and that it is stable at a charge of +2, 0 and −2. A level counts here however deep it is, and needn't dope the crystal. Of the levels that can be compared, (+2/0) differs most: r²SCAN, HSE06 and DD-RSH-CAM put it 57%, 58% and 66% of the way up their gaps, and differ by 9% of the gap. These results aren't independent: each hybrid starts from r²SCAN's structures and spins and tries no other charge, and r²SCAN takes HSE06's band edges. For r²SCAN this comparison takes VASP's results.", "The remaining notes are on the crystal's structure and ground state.", "Only estimates put some other structures of this formula higher, so one may still be lower. They rest partly on a stored DFT result in VASP's r²SCAN+rVV10, shifted by a fit to the scale of our DFT code's r²SCAN, and partly on a structure that a learned potential relaxed, and DFT didn't."]}, "run_times": {"this_property": ["Our DFT code, r²SCAN DFPT permittivity and Born charges with their ground state (40 atoms, 3×3×3 k-mesh): 87 s on 16 vCPUs (AMD EPYC).", "Our DFT code, RPA@r²SCAN dielectric matrix at one q-point with its ground state (40 atoms, 1 k-point, 2,483 empty bands, 100 eV screening cutoff): 50 s on 16 vCPUs (AMD EPYC).", "Our DFT code, DD-RSH-CAM single point (40 atoms, 2×2×2 k-mesh): 90 s on 16 vCPUs (AMD EPYC).", "Our DFT code, DD-RSH-CAM's screened stand-in single point with band energies (40 atoms, 2×2×2 k-mesh, bands at 2 k-points): 3.1 min on 16 vCPUs (AMD EPYC).", "Our DFT code, r²SCAN single point (40 atoms, 3×3×3 k-mesh): 10 s on 4 vCPUs (AMD EPYC).", "Our DFT code, HSE06 single point with band energies (40 atoms, 2×2×2 k-mesh, bands at 2 k-points): 2.6 min on 16 vCPUs (AMD EPYC).", "Our DFT code, r²SCAN single point with band energies (40 atoms, 32 k-points, bands at 4 k-points): 18 s on 4 vCPUs (AMD EPYC).", "Our DFT code, r²SCAN DFPT Γ-point phonons, permittivity and Born charges with their ground state (40 atoms, 3×3×3 k-mesh): 9.3 min on 16 vCPUs (AMD EPYC).", "pydefect, finite-size charge corrections, 34 runs: 2 to 3 s each on 4 vCPUs (AMD EPYC), summing to 72 s.", "pydefect, finite-size charge corrections, 5 runs: 2 to 4 s each on 16 vCPUs (AMD EPYC), summing to 16 s.", "Our DFT code, DD-RSH-CAM single point of a supercell (80 atoms, 1 k-point): 6.4 min on 4 vCPUs (Intel Xeon).", "Our DFT code, DD-RSH-CAM single point of a supercell (80 atoms, 1 k-point, spin-polarised): 2.2 min on 16 vCPUs (Intel Xeon).", "Our DFT code, DD-RSH-CAM further relaxation of a supercell's atoms, 6 runs (80 atoms, 1 k-point): from 13 min (3 steps) to 2.4 h (spin-polarised, 5 steps) on 4 vCPUs (Intel Xeon), summing to 4.6 h.", "Its runs, timed or not, include those on the perfect crystal, and the semilocal search for the defect's structures."]}}